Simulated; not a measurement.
{"formula": "LiCeF5", "space_group": "I4_1/a", "property": "Bader charges", "method": {"name": "r²SCAN, with Bader's analysis of the density", "program": "our DFT code", "known_error": "In our tests on over 100 crystals, our DFT code's and VASP's mean charges of an element differed by 0.01 e in the median, and by about 0.3 e at most, in perchlorates, where our DFT code's match a calculation with all the electrons."}, "notes": ["Sites are numbered by element in the order of the structure's list, and are given only where an element's atoms differ by 0.05 e or more.", "A Bader charge is not an oxidation state: in a salt it's usually smaller, and in an alloy it also counts how the atoms share the space.", "Our own script averages the atoms' charges, and gives any maximum of the density on a bond between two like atoms of a non-metal or metalloid to those atoms.", "The remaining notes are on the crystal's structure and ground state.", "The gap of a halide in r²SCAN is typically 25 to 35% too narrow, by our tests."], "structure": {"origin_choice": 2, "cell": {"a": 14.736, "c": 6.524}, "sites": [["Li", "16f", 0.0719, 0.1662, 0.2683], ["Ce", "16f", 0.0626, 0.0559, 0.7445], ["F", "16f", 0.0357, 0.0516, 0.3685], ["F", "16f", 0.0488, 0.1659, 0.9807], ["F", "16f", 0.0675, 0.3592, 0.6791], ["F", "16f", 0.0764, 0.4596, 0.0037], ["F", "16f", 0.1577, 0.4563, 0.3949]], "relaxed_in": "r²SCAN", "starting_structure": "a calculated one from the Materials Project"}, "values": {"mean_charges_e": {"Li": 0.92, "Ce": 2.71, "F": -0.73}, "charges_of_unlike_sites_e": {"F1": -0.74, "F2": -0.77, "F3": -0.72, "F4": -0.71, "F5": -0.68}, "mean_basin_volumes_Å3": {"Li": 3.0, "Ce": 14.1, "F": 13.7}}, "ground_state": {"method": "r²SCAN", "program": "our DFT code", "energy_above_hull_meV_per_atom": 0, "magnetic_order": "none"}, "notes_on_the_results": {"notes": ["The basins leave out 3% of the cell, where the density is under 0.001 electrons per bohr³."]}, "run_times": {"this_property": ["Our DFT code, r²SCAN single point with Bader charges (56 atoms, 81 k-points): 59 s on 16 vCPUs (AMD EPYC)."]}}